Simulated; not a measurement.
{"formula": "BaF2", "space_group": "Fm-3m", "property": "the elastic constants, and the bulk, shear and Young's moduli, in HSE06+D3", "method": {"name": "small strains in HSE06, starting from the crystal as relaxed in HSE06+D3", "program": "dft", "run_in": "HSE06+D3", "as_run": ["The DFT code strained the relaxed crystal in HSE06+D3. Its stresses are corrected for a coarse k-mesh by runs of r²SCAN+rVV10."], "in_general": "The crystal is relaxed in HSE06, with D3 dispersion if its ground state is in HSE06+D3 or has layers, chains or molecules, and strained slightly along each independent direction, in its magnetic order. Each cell's atoms are relaxed on a coarse k-mesh, and r²SCAN's change of stress on a fine one corrects for that, except in magnetic, correlated or nearly gapless insulators. The moduli are Hill's means at 0 K. The DFT code relaxes the crystal and each strained cell's atoms, and gives the stresses. Our own scripts combine them and fit the constants."}, "notes": ["The DFT code strained the relaxed crystal in HSE06+D3. Its stresses are corrected for a coarse k-mesh by runs of r²SCAN+rVV10."], "structure": {"cell": {"a": 6.149}, "sites": [["Ba", "4a", 0, 0, 0], ["F", "8c", 0.25, 0.25, 0.25]], "relaxed_in": "HSE06+D3", "starting_structure": "a measured one from the Crystallography Open Database"}, "values": {"bulk_modulus_in_HSE06+D3_in_GPa": 62, "shear_modulus_in_HSE06+D3_in_GPa": 26, "Young's_modulus_in_HSE06+D3_in_GPa": 69}, "notes_on_the_results": {"notes": ["Elastic constants in GPa (atoms relaxed under strains of about 1%): C₁₁ = 96.4, C₁₂ = 44.8, C₄₄ = 26.3.", "A polycrystal, by Hill's mean: bulk modulus 62.0 GPa, shear modulus 26.1 GPa, Young's modulus 68.7 GPa, Poisson's ratio 0.32.", "Held at the hybrid's lattice and not its own, and with its atoms relaxed, r²SCAN+rVV10 gives a bulk modulus of 66.3 GPa and a shear modulus of 25.8 GPa."]}, "run_times": {"this_calculation": ["r²SCAN+rVV10 relaxation in a fixed cell for the elastic constants, 3 runs (3 atoms, 7×7×7 k-mesh): from 3 s (1 step) to 9 s (3 steps) on 4 vCPUs (Intel Xeon), summing to 21 s.", "HSE06+D3 relaxation in a fixed cell for the elastic constants, 2 runs (3 atoms, 4×4×4 k-mesh, 3 steps): 10 to 25 s each on 16 vCPUs.", "r²SCAN+rVV10 single point for the elastic constants, 4 runs (3 atoms): from 2 s (4×4×4 k-mesh) to 3 s (7×7×7 k-mesh) on 4 vCPUs, summing to 10 s.", "Together these used 11 vCPU-minutes."]}}